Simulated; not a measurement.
{"formula": "Li3Al2CrO6", "space_group": "C2/m", "property": "magnetic ordering temperature, exchange couplings and magnons", "method": {"name": "r²SCAN+U (U = 1 eV on Cr) fit to collinear orders' energies, with a classical Monte Carlo", "program": "The DFT code and UppASD 6.0.2", "known_error": "On oxides and fluorides with a U it was mostly too low, and came within a quarter of the measured ordering temperature for 7 of 9 in our first test but only 1 of 11 in a second, where it gave 0.1 to 2 times the measured one, and it was far too high for a ferromagnetic iodide."}, "notes": ["These values belong to the calculated collinear order, which may well not be the real one, and another order would have others.", "The couplings are from the energies of collinear orders, with the relaxed crystal held. 10 runs were made, in cells of up to 24 atoms. The k-meshes have 48 to 50 points.", "They are fitted to E = −Σ J e·e over pairs of unit vectors, so a positive J favours parallel spins. There are 5 couplings, out to 6.4 Å, which take in those of longer bonds. They have as many terms as there are energies, so nothing tests the fit.", "The model leaves out anisotropy, which can hold a collinear order against a small gain.", "The Curie–Weiss temperature is much rougher than an ordering temperature, and can have the wrong sign where couplings compete.", "A coupling's neighbours are the number of such pairs that an atom of its first site has, on average.", "With the same couplings, quantum spins S would have mean-field and Curie–Weiss temperatures (S + 1)/S times as large as these classical ones.", "With a U the couplings and magnons may still be too strong. Classical spins order too low, which can hide that in the temperature.", "The remaining notes are on the crystal's structure and ground state.", "In our tests on oxides, the gap in r²SCAN with a U missed measured ones by 0.5 eV on average, and was about as often too wide as too narrow.", "r²SCAN+U can choose the wrong magnetic order, or give one to a crystal that really has none."], "caution": "Some of these results are doubtful; see the notes after them.", "structure": {"cell": {"a": 4.916, "b": 8.518, "c": 5.014, "beta": 109.07}, "sites": [["Li", "2a", 0, 0, 0], ["Li", "4g", 0, 0.3327, 0], ["Al", "4h", 0, 0.1667, 0.5], ["Cr", "2d", 0, 0.5, 0.5], ["O", "4i", 0.2282, 0, 0.719], ["O", "8j", 0.2451, 0.3277, 0.718]], "relaxed_in": "r²SCAN+U (U = 1 eV on Cr)", "starting_structure": "a calculated one from the Materials Project"}, "values": {"neel_temperature_K": null, "mean_field_temperature_K": null, "curie_weiss_temperature_K": -12, "model_keeps_the_order": false, "magnon_bandwidth_meV": null, "mean_spins_with_what_they_induce_μB": {"Cr": 3.0}, "chief_couplings": [{"pair": "Cr–Cr", "distance_Å": 4.92, "neighbours": 4, "spins": "opposed", "J_meV": -0.45}, {"pair": "Cr–Cr", "distance_Å": 4.92, "neighbours": 2, "spins": "parallel", "J_meV": -0.43}, {"pair": "Cr–Cr", "distance_Å": 5.01, "neighbours": 2, "spins": "opposed", "J_meV": -0.07}, {"pair": "Cr–Cr", "distance_Å": 5.76, "neighbours": 2, "spins": "opposed", "J_meV": -0.13}, {"pair": "Cr–Cr", "distance_Å": 6.42, "neighbours": 4, "spins": "parallel", "J_meV": -0.03}]}, "ground_state": {"method": "r²SCAN+U", "program": "dft", "energy_above_hull_meV_per_atom": 6, "magnetic_order": "antiferromagnetic"}, "notes_on_the_results": {"notes": ["All of one atom's couplings add up to: Cr +1.22 meV. In such a sum each counts as positive where it favours this order. In the model, parallel spins lie 2.2 meV per spin above this order, with the structure held.", "Cooled in UppASD, the model ends in a spiral or canted state, 0.13 meV per spin below this order. That gain is 17.4% of the cooled state's energy. In that state the Cr–Cr pairs at 4.92 Å that are parallel in this order have a mean cosine of −0.31, and the Cr–Cr pairs at 4.92 Å that are opposed in this order have a mean cosine of −0.59.", "In a classical Monte Carlo (UppASD) the cooled state orders at 2.6 K, against 5.7 K in mean field. Since that state isn't the collinear order that was calculated, neither of its temperatures is given as a value."]}, "run_times": {"this_property": ["r²SCAN+U single point, 6 runs (24 atoms, spin-polarised): from 14 s to 21 s (both of those: 48 k-points) on 4 vCPUs (Intel Xeon), summing to 1.8 min.", "r²SCAN+U single point, 4 runs (24 atoms, 48 k-points, spin-polarised): 4 to 12 s each on 16 vCPUs, summing to 35 s.", "UppASD, classical Heisenberg Monte Carlo temperature scan with the model's ground state (2 spins and 14 couplings per cell, supercells of some thousands of spins): 26 s on 16 vCPUs (Intel Xeon).", "Together these used 23 vCPU-minutes."]}}